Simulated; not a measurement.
{"formula": "SrHf(AsO4)2", "space_group": "P-3", "property": "refractive index and optical absorption", "method": {"name": "r²SCAN by independent particles, moved to HSE06's gap, without excitons, local fields, phonons or spin–orbit coupling", "program": "dft", "known_error": "In our tests on 54 crystals with direct gaps over 1.2 eV, it missed the refractive index measured below the gap by 3% on average, while Abbe numbers were about a quarter too high, and absorption near the edge was often only half the measured."}, "notes": ["The remaining notes are on the crystal's structure and ground state.", "The gap in r²SCAN is typically 20 to 30% too narrow, by our tests."], "values": {"refractive_index_at_long_wavelengths": 1.73, "electronic_permittivity": 3.0, "refractive_index_at_589_nm": 1.75, "refractive_index_at_589_nm_by_polarisation": {"across c": 1.74, "along c": 1.78}, "birefringence_at_long_wavelengths": 0.042, "birefringence_at_589_nm": 0.043, "abbe_number": 51, "onset_of_direct_absorption_at_1_per_μm_eV": 6.4, "onset_above_band_gap_eV": 0.57, "onset_of_direct_absorption_at_10_per_μm_eV": 6.9, "direct_absorption_at_589_nm_per_μm": 0, "efficiency_of_an_ideal_solar_cell_0.5_μm_thick_by_direct_absorption_percent": 0.0}, "structure": {"cell": {"a": 5.425, "c": 7.068}, "sites": [["Sr", "1a", 0, 0, 0], ["Hf", "1b", 0, 0, 0.5], ["As", "2d", "1/3", "2/3", 0.2293], ["O", "2d", "1/3", "2/3", 0.9962], ["O", "6g", 0.1313, 0.3327, 0.314]], "relaxed_in": "r²SCAN", "starting_structure": "a calculated one from the Alexandria database"}, "ground_state": {"method": "r²SCAN", "program": "dft", "energy_above_hull_meV_per_atom": 40, "magnetic_order": "none"}, "notes_on_the_results": {"notes": ["Every transition is moved up by 1.19 eV, which makes the least direct gap 5.95 eV, as in HSE06. The band gap in HSE06 is 5.83 eV, and without phonons nothing is absorbed between the two.", "The transition across r²SCAN's least direct gap, at Γ, is weak: its Kane energy 2|p|²/m is 0.23 eV, as a mean over polarisations (0.35 across c and 0.00 along c). That is summed over the 2 transitions within about 0.03 eV of the lowest. The first transition at that point whose mean Kane energy is 1 eV or more lies 0.43 eV higher.", "Direct absorption that is under 1 per μm, but can still matter in a thick piece, begins at the least direct gap of 5.95 eV.", "Some polarisation reaches 1 per μm at 6.38 eV, and at 6.67 eV all of them do, a spread of 0.28 eV. By axis, it is first reached at 6.38 eV across c and 6.67 eV along c.", "Up to 13 eV, the mean ε₂, smoothed by 0.1 eV, has peaks of 3.7 at 8.2 eV, 3.6 at 8.7 eV, 3.9 at 9.4 eV and 3.1 at 11.1 eV.", "The onsets share the error of HSE06's gap. In our tests on crystals other than halides to which it gave 4 to 6 eV, HSE06 missed 14 measured band gaps by 0.4 eV on average, nearly always too narrow, and 28 edges of absorption by as much, either way."]}, "run_times": {"this_property": ["HSE06 single point with band energies (12 atoms, 36 k-points, bands at 3 k-points): 13 s on 16 vCPUs (AMD EPYC).", "r²SCAN single point with independent-particle optics (12 atoms, 100 k-points, 106 bands, k·p interpolation between the k-points): 37 s on 4 vCPUs (AMD EPYC).", "r²SCAN single point with independent-particle optics (12 atoms, 100 k-points, 1 k-point for the optics, 34 empty bands): 12 s on 4 vCPUs (AMD EPYC).", "Together these used 6.7 vCPU-minutes."]}}